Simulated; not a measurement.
{"formula": "MgCoGe", "space_group": "Pnma", "property": "relaxed structure and formation energy", "method": {"name": "r²SCAN", "program": "dft", "known_error": "On magnetic metals in our tests, it missed measured formation enthalpies by 0.08 eV per atom and volumes by 2% on average. Its competing phases and elements may have used any of our builds. Put on one zero, their energies agreed within 0.13 meV per atom in nine of ten, but about one magnetic run in fifty ended in another state."}, "notes": ["The hull is built from a list of measured and predicted phases of these elements, in the same method. Most of those were relaxed by a learned potential and then loosely by DFT, which in a few left the potential's cell as it was.", "In our tests the cohesive energies of 22 transition metals missed by 0.4 eV per atom on average, and a compound carries its elements' errors in proportion.", "The states at the Fermi level are averaged over about 0.1 eV.", "The formation energy is relative to hcp Mg, ferromagnetic fcc Co (lower in r²SCAN than its usual form) and diamond Ge.", "r²SCAN puts the magnetic metals Cr, Fe and Co too low in energy beside many of their compounds, so one that has been made can seem unstable, most of all where that element is among its competing phases. In our tests, the formation energies of CoSb, Co₂P, Zr₂Co, HfCo₂, FeGe, FeSi and Cr₃Si lay about 0.1 to 0.2 eV per atom above measured ones, but those of Pt's alloys with Cr or Fe (CrPt₃, FePt, FePt₃ and Fe₃Pt) lay about as far below.", "r²SCAN can give a metal moments that are too large, or that the real one lacks, and can choose the wrong order."], "caution": "Some of these results are doubtful; see the notes after them.", "values": {"formation_energy_eV_per_atom": -0.196, "energy_above_hull_meV_per_atom": 16, "cohesive_energy_eV_per_atom": 3.63, "band_gap_eV": 0.0, "states_at_fermi_level_per_eV_per_atom": 0.37, "unenhanced_sommerfeld_coefficient_mJ_per_K2_per_mol_of_atoms": 0.86, "density_g_per_cm3": 5.84, "volume_Å3_per_atom": 14.77, "magnetic_order": "antiferromagnetic", "kind_of_order_is_decided_in_this_method": true, "net_moment_μB_per_formula_unit": 0.0, "dimensions_of_bonding": 3, "is_polar": false, "nearest_neighbours_Å": {"Co–Ge": 2.35, "Mg–Co": 2.69}, "neighbours": {"Mg": "6 Co at 2.69 to 3.20 Å, 5 Ge (2 at 2.76, 2 at 2.77 and 1 at 2.83 Å) and 2 Mg at 3.16 Å [1 more Ge at 3.32 Å]", "Co": "4 Ge (2 at 2.35, 1 at 2.36 and 1 at 2.43 Å), 6 Mg at 2.69 to 3.20 Å and 2 Co at 2.82 Å", "Ge": "4 Co (2 at 2.35, 1 at 2.36 and 1 at 2.43 Å) and 5 Mg (2 at 2.76, 2 at 2.77 and 1 at 2.83 Å) [1 more Mg at 3.32 Å]"}, "shortest_distances_of_other_pairs_Å": {"Ge–Ge": 3.69}, "lowest_mixture_of_other_formulas": [{"formula": "Mg2Ge", "space_group": "Fm-3m", "share_of_atoms": 0.5, "formation_energy_eV_per_atom": -0.351, "structure_is_from": "the Materials Project"}, {"formula": "CoGe", "space_group": "Pnma", "share_of_atoms": 0.333, "formation_energy_eV_per_atom": -0.104, "structure_is_by_analogy": true}, {"formula": "Co", "share_of_atoms": 0.167}], "energy_above_that_mixture_meV_per_atom": 15}, "structure": {"cell": {"a": 6.535, "b": 3.974, "c": 6.825}, "sites": [["Mg", "4c", 0.0018, 0.25, 0.1802], ["Co", "4c", 0.3561, 0.25, 0.9514], ["Ge", "4c", 0.2088, 0.25, 0.625]], "relaxed_in": "r²SCAN", "before_relaxation": {"source": "a calculated one from the Open Quantum Materials Database", "space_group": "Pnma", "cell": {"a": 6.242, "b": 3.906, "c": 7.338}, "sites": [["Mg", "4c", 0.0253, 0.25, 0.1683], ["Co", "4c", 0.2878, 0.25, 0.8638], ["Ge", "4c", 0.1619, 0.25, 0.5549]]}}, "notes_on_the_results": {"notes": ["DFT reaches this structure both by itself and after a learned potential has taken the relaxation's first steps. No distortion of lower symmetry was looked for, except any that an order of spins or orbitals brings, so the crystal may be unstable against one.", "The crystal's relaxation moved far from the starting structure.", "The crystal lies 16 meV per atom above another structure of this formula, one from the Materials Project in space group P4/nmm. That structure has a formation energy of −0.212 eV per atom and 15.2 Å³ per atom, and is listed with 6 atoms in its primitive cell. On its own mesh of k-points, that structure's gap is zero in r²SCAN. The Materials Project or the COD lists a sample in that space group.", "The relaxed crystal is itself among the listed phases, one built by analogy with a form of MgNiGe.", "In its magnetic order, a distortion strains the crystal by up to 0.2%, which is averaged out in the structure that is given."]}, "run_times": {"relaxation_and_ground_state": ["The learned potential PET-OMat, first guess at the structure, which DFT may not use (12 atoms): 8 s on 4 vCPUs (AMD EPYC).", "r²SCAN single point, 13 runs (12 atoms): from 17 s (180 k-points, light settings) to 1.8 min (200 k-points, spin-polarised, light settings) on 4 vCPUs (Intel Xeon), summing to 11 min.", "r²SCAN single point, 14 runs: from 7 s (12 atoms, 540 k-points) to 52 s (24 atoms, 256 k-points, spin-polarised) on 16 vCPUs, summing to 6.6 min.", "r²SCAN relaxation, 5 runs: from 8 s (12 atoms, 224 k-points, 2 steps) to 41 s (24 atoms, 120 k-points, spin-polarised, 5 steps) on 16 vCPUs, summing to 1.7 min.", "r²SCAN relaxation (12 atoms, 90 k-points, 5 steps): 33 s on 4 vCPUs (Intel Xeon).", "r²SCAN single point with band energies (24 atoms, 256 k-points, bands at 210 k-points, spin-polarised): 2.4 min on 16 vCPUs (Intel Xeon).", "Together these used 3.7 vCPU-hours."]}}